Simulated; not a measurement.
{"formula": "KSc3Te5", "space_group": "C2/m", "property": "relaxed structure and formation energy", "method": {"name": "r²SCAN+rVV10", "program": "dft"}, "notes": ["A learned potential took the relaxation's first steps, and DFT finished it. No distortion of lower symmetry was looked for, except any that an order of spins or orbitals brings, so the crystal may be unstable against one.", "The values with spin–orbit coupling rest on a further run, with no atom moved. All the others leave it out.", "The hull is built from a list of measured and predicted phases of these elements, in the same method. Most of those were relaxed by a learned potential and then loosely by DFT, which in a few left the potential's cell as it was.", "In our tests the cohesive energies of 22 transition metals missed by 0.4 eV per atom on average, and a compound carries its elements' errors in proportion.", "A label such as Sc1 counts that element's sites, in the structure's order.", "The formation energy is relative to bcc K, hcp Sc (ferromagnetic in r²SCAN+rVV10, unlike the real metal; the moments lower that metal by about 40 meV per Sc atom) and trigonal Te.", "Our list of phases has no other structure of this formula, so none was compared.", "Without spin–orbit coupling, a narrow gap in r²SCAN+rVV10 of a compound of Sb, Te, Hg or Tl can be too wide as well as too narrow.", "With spin–orbit coupling a gap in r²SCAN+rVV10 is usually too narrow, so it needn't be nearer the real one than the gap without."], "caution": "Some of these results are doubtful; see the notes after them.", "values": {"formation_energy_eV_per_atom": -1.457, "energy_above_hull_meV_per_atom": 4, "cohesive_energy_eV_per_atom": 4.36, "band_gap_eV": 0.69, "gap_is_direct": false, "least_direct_gap_eV": 0.82, "density_g_per_cm3": 4.71, "volume_Å3_per_atom": 31.8, "magnetic_order": "none", "formation_energy_with_spin_orbit_eV_per_atom": -1.449, "band_gap_with_spin_orbit_eV": 0.43, "least_direct_gap_with_spin_orbit_eV": 0.57, "dimensions_of_bonding": 3, "is_polar": false, "nearest_neighbours_Å": {"Sc–Te": 2.83, "K–Te": 3.62}, "neighbours": {"K": "8 Te (7 at 3.62 to 3.81 and 1 at 4.27 Å) and 2 K at 4.17 Å", "Sc1 and Sc2": "6 Te at 2.86 to 3.04 Å [ScTe₆ octahedron, angles 86 to 94°]", "Sc3": "6 Te at 2.83 to 2.98 Å and 1 Sc at 3.68 Å [ScTe₆ octahedron, angles 86 to 95°]", "Sc4": "6 Te at 2.87 to 3.04 Å and 1 Sc at 3.68 Å [ScTe₆ octahedron, angles 84 to 100°]", "Te1": "5 Sc (1 at 2.91, 2 at 2.98 and 2 at 3.04 Å)", "Te2": "3 Sc (2 at 2.90 and 1 at 3.04 Å) and 3 K (2 at 3.78 and 1 at 4.27 Å)", "Te3": "3 Sc (1 at 2.83 and 2 at 2.87 Å) and 2 K at 3.62 Å", "Te4": "3 Sc (1 at 2.87 and 2 at 2.94 Å) and 2 K at 3.65 Å", "Te5": "4 Sc (2 at 2.86, 1 at 2.88 and 1 at 2.97 Å) and 1 K at 3.81 Å"}, "lowest_mixture_of_other_formulas": [{"formula": "Sc2Te3", "space_group": "Fddd", "share_of_atoms": 0.556, "formation_energy_eV_per_atom": -1.442, "structure_is_from": "the Materials Project"}, {"formula": "KScTe2", "space_group": "R-3m", "share_of_atoms": 0.444, "formation_energy_eV_per_atom": -1.485, "structure_is_by_analogy": true}], "energy_above_that_mixture_meV_per_atom": 4}, "structure": {"cell": {"a": 22.631, "b": 4.172, "c": 14.543, "beta": 123.52}, "sites": [["K", "4i", 0.2475, 0, 0.3266], ["Sc", "2a", 0, 0, 0], ["Sc", "2c", 0, 0, 0.5], ["Sc", "4i", 0.3308, 0, 0.1075], ["Sc", "4i", 0.474, 0, 0.7193], ["Te", "4i", 0.0729, 0, 0.8862], ["Te", "4i", 0.1087, 0, 0.4395], ["Te", "4i", 0.2495, 0, 0.8744], ["Te", "4i", 0.4092, 0, 0.8422], ["Te", "4i", 0.4221, 0, 0.3446]], "relaxed_in": "r²SCAN+rVV10", "before_relaxation": {"source": "a guess, made by putting other elements into another crystal's structure, and relaxing or resizing it with learned potentials", "space_group": "C2/m", "cell": {"a": 22.771, "b": 4.211, "c": 14.601, "beta": 123.49}, "sites": [["K", "4i", 0.2463, 0, 0.3237], ["Sc", "2a", 0, 0, 0], ["Sc", "2c", 0, 0, 0.5], ["Sc", "4i", 0.3318, 0, 0.1079], ["Sc", "4i", 0.4748, 0, 0.7194], ["Te", "4i", 0.0723, 0, 0.8856], ["Te", "4i", 0.1074, 0, 0.4379], ["Te", "4i", 0.2485, 0, 0.8752], ["Te", "4i", 0.4102, 0, 0.8425], ["Te", "4i", 0.4225, 0, 0.3454]]}}, "notes_on_the_results": {"notes": ["With a gap as narrow as this crystal's, r²SCAN+rVV10 can put the wrong valley lowest, as it does in Ge.", "Through their 6 Te, Sc1 and Sc2 each share edges with 6 Sc, and corners with 4 Sc (Sc–Te–Sc 128 to 132°). Through its 6 Te, Sc3 shares a face with 1 Sc, edges with 4 Sc, and corners with 6 Sc (Sc–Te–Sc 128 to 135°). Through its 6 Te, Sc4 shares a face with 1 Sc, edges with 6 Sc, and corners with 2 Sc (Sc–Te–Sc 135°). That count leaves out K.", "The relaxed crystal is itself among the listed phases, one built by analogy with a form of KCr₃S₅.", "No moments survive from a start with parallel spins.", "The band gap is indirect, from Γ to the zone-boundary point k = (1, 0, 0). The least direct gap lies at Γ. Here k is in the reciprocal axes of the conventional cell."], "on_the_method": {"known_error": "On compounds with a large volume per atom in our tests, it missed measured formation enthalpies by 0.06 eV per atom and volumes by 1.7% on average. Its competing phases and elements may have used any of our builds. Put on one zero, their energies agreed within 0.13 meV per atom in nine of ten, but about one magnetic run in fifty ended in another state."}}, "run_times": {"relaxation_and_ground_state": ["The learned potential PET-MAD, first guess at the structure, which DFT may not use (18 atoms): 9 s on 4 vCPUs (Intel Xeon).", "r²SCAN+rVV10 single point, 3 runs (18 atoms): from 6 s (24 k-points, spin-polarised) to 19 s (96 k-points) on 16 vCPUs, summing to 42 s.", "r²SCAN+rVV10 single point (18 atoms, 24 k-points): 34 s on 4 vCPUs (Intel Xeon).", "r²SCAN+rVV10 relaxation (18 atoms, 40 k-points, 7 steps): 11 s on 16 vCPUs (AMD EPYC).", "r²SCAN+rVV10 single point with band energies, 2 runs (18 atoms, 48 k-points): 19 s (bands at 18 k-points) and 77 s (bands at 90 k-points) on 16 vCPUs (Intel Xeon).", "r²SCAN+rVV10+SOC single point with band energies, 2 runs (18 atoms, 24 k-points): 23 s (bands at 10 k-points) and 29 s (with a search for the band edges over many further k-points) on 16 vCPUs (AMD EPYC).", "Together these used 56 vCPU-minutes."]}}